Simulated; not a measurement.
{"formula": "ZrTaTe4", "space_group": "P-3m1", "property": "orbital make-up of the electronic states", "method": {"name": "r²SCAN+rVV10, with Löwdin's projections of the states", "program": "our DFT code", "known_error": "In our tests on 61 crystals, our DFT code and VASP agreed within 0.05 eV on a centre and 1 point on a share nine times in ten, but another choice of orbitals often changes a share by 10 to 60% of itself, and typically moves a centre by 0.1 eV, or by 0.3 for an early metal's d and 0.7 for a metal's p."}, "notes": ["Our DFT code projects the states on free atoms' orbitals, made orthogonal by Löwdin's method, and our own script averages over energy, so counts and shares are approximate.", "A shell's centre is the mean energy of the middle 80% of its filled states, over all its element's atoms, and its marks are the means around their 10% and 90% points. Its count includes its share of the bonds, so a formally empty shell has one too.", "Energies are from the Fermi level, and states are counted down to −17 eV. A shell may have gaps between its marks, so its centre is a mean and needn't be a level. Weight in a distant band can pull a mark far out, and the centre too.", "Densities of states are of both spins, and are converged to about 5%, except beside narrow peaks and in dips. Those at the Fermi level are averaged over about 0.1 eV, so beside a steep edge they take in its tail.", "The rest of the states lies in shells that aren't named, such as most elements' outer s, or in no orbital, as between the atoms. Most metals' empty p shells aren't projected on, so their neighbours' counts and shares take in part of that weight.", "These states are calculated without spin–orbit coupling, which would split Ta 5d and Te 5p."], "values": {"filled_shells": {"Zr 4d": {"electrons_per_atom": 3.0, "centre_eV": -2.82, "lower_mark_eV": null, "upper_mark_eV": -1.0}, "Ta 5d": {"electrons_per_atom": 4.0, "centre_eV": -2.87, "lower_mark_eV": null, "upper_mark_eV": -0.3}, "Te 5s": {"electrons_per_atom": 1.8, "centre_eV": -11.45, "lower_mark_eV": -12.3, "upper_mark_eV": -8.0}, "Te 5p": {"electrons_per_atom": 4.3, "centre_eV": -3.08, "lower_mark_eV": -5.0, "upper_mark_eV": -1.3}}, "states_at_the_fermi_level_per_eV_per_atom": 0.57, "mean_states_per_eV_per_atom_in_ranges_from_the_fermi_level": {"−1.5 to 0 eV": 0.39, "−0.3 to 0 eV": 0.41, "0 to 0.3 eV": 0.54, "0 to 1.5 eV": 0.63}, "shares_at_the_fermi_level_percent": {"Ta 5d": 51, "Te 5p": 23, "Zr 4d": 20, "Te 5s": 2, "the rest": 4}, "states_at_the_fermi_level_per_eV_per_atom_of_its_element": {"Zr 4d": 0.69, "Ta 5d": 1.76, "Te 5s": 0.014, "Te 5p": 0.2}}, "structure": {"cell": {"a": 3.831, "c": 13.618}, "sites": [["Zr", "1a", 0, 0, 0], ["Ta", "1b", 0, 0, 0.5], ["Te", "2d", "1/3", "2/3", 0.1355], ["Te", "2d", "1/3", "2/3", 0.6277]], "relaxed_in": "r²SCAN+rVV10", "starting_structure": "a calculated one from the Materials Project"}, "ground_state": {"method": "r²SCAN+rVV10", "program": "our DFT code", "energy_above_hull_meV_per_atom": 43, "magnetic_order": "none"}, "notes_on_the_results": {"notes": ["Part of Zr 4d lies far down, among the s bands, which pull its lower mark down to −7.7 eV, so that isn't given as a value.", "Part of Ta 5d lies far down, among the s bands, which pull its lower mark down to −7.4 eV, so that isn't given as a value.", "Within 1.5 eV of the Fermi level the density of states, per eV and atom and averaged over about 0.1 eV, is highest (1.17) at +1.40 eV. Within 1.5 eV of the Fermi level it is lowest (0.31) at −0.80 eV."]}, "run_times": {"this_property": ["Our DFT code, r²SCAN+rVV10 single point with density of states (6 atoms, 363 k-points, 2,000-point k-mesh for the density of states): 7 s on 16 vCPUs (AMD EPYC)."]}}